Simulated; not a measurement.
{"formula": "YAuGa3", "space_group": "I-4m2", "property": "optical response and colour of a metal", "method": {"name": "r²SCAN", "program": "dft", "known_error": "In our tests on 21 metals, its reflectance near 633 nm missed the measured one by 4 percentage points in the median, but by 19 to 28 in copper, TiN and AuAl₂, and in an earlier test by 38 in VN."}, "notes": ["The spectrum is that of independent particles, without local fields or spin–orbit coupling. The free electrons' damping isn't calculated, but taken as 0.1 eV. The transitions between bands are smeared by 0.1 eV, and their lifetimes, which would smooth peaks and dips, are left out.", "A reflectance is a flat surface's at normal incidence, and the colour is that of its mirror reflection in daylight. They and ε are means over polarisations. The film is free-standing and has that mean ε, and the sunlight is AM1.5G. The sphere is far smaller than the wavelength, and a value for a range is a mean over photon energy. The dip is the lowest clear local minimum from 390 to 750 nm, and its place is only rough.", "r²SCAN puts the filled d bands of Au too high, so any transitions from them begin too low, in a true metal by some tenths of an eV.", "The lowest plasmon is taken as the first energy at which ε₁ rises through zero with an ε₂ under 2, or under 5 if that zero is sharp. The strongest peak of energy loss can lie far higher. Over 8 eV ε₁ often grazes zero, so the plasmon can be many eV wide, and another zero could have counted. Its energy hasn't been tested against measurement."], "structure": {"cell": {"a": 4.179, "c": 10.807}, "sites": [["Y", "2a", 0, 0, 0], ["Au", "2c", 0, 0.5, 0.25], ["Ga", "2d", 0, 0.5, 0.75], ["Ga", "4e", 0, 0, 0.3893]], "relaxed_in": "r²SCAN", "starting_structure": "a guess, made by putting other elements into a known structure and scaling its cell"}, "values": {"unscreened_plasma_energy_of_free_electrons_eV": 4.47, "least_unscreened_plasma_energy_over_polarisations_eV": 3.29, "polarisation_of_plasmon_and_onset": "across c", "lowest_plasmon_eV": 14.21, "interband_onset_eV": 0.33, "reflectance_percent": {"450 nm": 61, "550 nm": 57, "633 nm": 54, "650 nm": 55}, "permittivity_at_633_nm": {"ε1": 2.6, "ε2": 22}, "dip_in_reflectance": {"wavelength_nm": 610, "reflectance_percent": 53}, "interband_ε2": {"0.5 eV": 15, "0.75 eV": 45, "1 eV": 36, "1.25 eV": 39, "1.5 eV": 33, "2 eV": 22, "3 eV": 19, "5 eV": 7.9}, "colour_CIELAB": {"L*": 80, "a*": -2, "b*": -4, "C*": 4}, "sunlight_absorbed_by_an_opaque_piece_percent": 40, "daylight_through_a_10_nm_film_percent": 16, "width_of_hyperbolic_range_eV": 0.11, "absorption_of_a_small_sphere_in_water_um2_per_um3": {"400 to 700 nm": 11, "700 to 1350 nm": 4.1}, "mean_interband_ε2_from_800_to_2500_nm": 38}, "ground_state": {"method": "r²SCAN", "program": "dft", "energy_above_hull_meV_per_atom": 19, "magnetic_order": "none"}, "notes_on_the_results": {"notes": ["The free electrons' plasma energy is 4.47 eV (5.0 across c and 3.3 along c). The plasmon is given for light polarised across c, where the crystal conducts best. That polarisation's ε₁ first rises through zero at 0.79 eV, but with an ε₂ of 35 that is too damped to count as a plasmon. The lowest zero that is sharp, or has little loss, is the plasmon at 14.21 eV.", "Up to 8 eV, the mean ε₂ of the transitions between bands has local peaks of 50 at 0.7 eV and 29 at 2.4 eV. For light polarised across c, the ε₂ of the transitions between bands first reaches 1 at 0.33 eV. A clear window, in which it stays under 1 just above the plasmon, is looked for only where the plasmon lies under 5 eV.", "At 633 nm, by axis, ε is 4.3 + 22i across c and −0.63 + 24i along c. Depending on the polarisation, it reflects 52% across c and 57% along c, a contrast of 5 points.", "The absorption of a small sphere of it in water has no strong, clear peak between 0.5 and 5 eV, but rises to 67 μm² per μm³ by 5 eV. The sphere's plasmon needs ε₁ near −3.5 and a small ε₂.", "From 0.41 eV to 0.52 eV the crystal is hyperbolic: ε₁ is negative for one polarisation and positive for another, and in both larger in size than ε₂. The loss matters least at 0.46 eV, where ε is −56 + 29i across c and 46 + 24i along c. Its lower end is set by the positive ε₁, and just beyond it ε is 17 + 20i along c. Its upper end is set by the negative ε₁, and just beyond it ε is −24 + 29i across c.", "The remaining notes are on the crystal's structure and ground state.", "The crystal lies 19 meV per atom above another structure of this formula, one built by analogy with a form of SmAuGa₃, in space group I4mm."]}, "run_times": {"this_property": ["r²SCAN single point with independent-particle optics (5 atoms, 800 k-points, 400-point k-mesh for the optics, 69 bands, k·p interpolation between the k-points): 68 s on 4 vCPUs (Intel Xeon)."]}}